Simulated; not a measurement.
{"material": "amorphous SiO₂/largely crystalline HfO₂ with an oxide layer of 75% Mg and 25% Sr", "family": "dipole layers between amorphous silica and largely crystalline hafnia", "design": {"dopant": "Sr", "codopant": "Mg", "share": 75}, "added_cations_1e14_per_cm2": {"Mg": 5.44, "Sr": 1.81}, "method": "Learned potentials made this structure. NEP89 quenched the two films, and PET-MAD relaxed them, and then, with every mass set to 25 u, melted the middle of the stack at 5000 K, held it at 3200 K for 4.5 ps, cooled it to 1400 K in 9 ps and then to 100 K, and relaxed it. r²SCAN at 500 eV (PAW, Γ point, dipole correction) then relaxed it for up to 12 steps, towards 0.12 eV/Å. Atoms tagged 0 stayed where the potentials put them, and those tagged 2 moved as one body. The undoped stacks' and crystalline oxides' values were calculated beforehand in the DFT code, with the same PAW files. A threshold shift is the vacuum step of a blank, which is the same stack with a layer of HfO₂, less this stack's.", "check_against_measurements": "This method missed its check: for six elements, differences between mean shifts were 0.32 V off, where 0.25 was allowed and predicting no change gives 0.44. That supports a large change's direction, and not its size. The other quantities are unchecked. Measured with Sr alone, in other stacks: the most negative of five caps of unknown dose (Kirsch et al., Applied Physics Letters, 2008), whose shifts were 0.25 to 0.6 V in size (Sivasubramani et al., VLSI Symposium 2007).", "limits": "There is no silicon channel, gate metal or fixed charge, and the layer was put at the interface by hand. The potentials have no explicit long-range electrostatics. PET-MAD's energies favour large dipoles more than r²SCAN's do, so it probably exaggerates differences between layers. The slab's free faces can set its gap. The melt's height is fixed by an assumed volume for each oxide, which the added thickness mostly repeats.", "note": "This is one small glass. Its step scatters from glass to glass by 0.6 to 1.2 V, depending on the layer, so only the mean of many is a prediction. A state's shares are as the DFT code divides it among the atoms, and another division would give other shares.", "zero_of_the_shifts": "The blank only adds HfO₂ to HfO₂, which should shift nothing, yet its vacuum step lies 0.26 ± 0.05 V from that of the stack with no layer, for an unknown cause. So the zero of these shifts is unsure by about that much, and those from the blank were mostly more negative than the measured ones.", "threshold_shift_of_all_cells_V": {"mean": -0.595, "standard_error": 0.08, "cells": 128, "mean_from_the_stack_with_no_layer": -0.33}, "r2SCAN": {"vacuum_step_hafnia_less_silica_eV": -1.044, "slab_gap_eV": 4.233, "highest_filled_state_shares": {"O": 0.95, "Si": 0.0, "Hf": 0.03, "Mg": 0.01, "Sr": 0.0}, "lowest_empty_state_shares": {"O": 0.4, "Si": 0.0, "Hf": 0.59, "Mg": 0.0, "Sr": 0.0}, "threshold_shift_V": -0.481, "largest_force_left_eV_per_angstrom": 0.08, "dopants": {"Mg": {"effective_coordination_number": 3.94, "oxygen_bond_angstrom": 2.0, "share_of_its_oxygens_on_Si": 0.5, "share_of_its_oxygens_on_Hf": 0.5}, "Sr": {"effective_coordination_number": 5.42, "oxygen_bond_angstrom": 2.572, "share_of_its_oxygens_on_Si": 0.82, "share_of_its_oxygens_on_Hf": 0.36}}, "Si_O_Si_bridges": 41, "oxygens_on_one_Si": 14, "O_O_bonds": 0}, "structure_from_the_learned_potentials": {"cell_angstrom": [10.5, 10.5, 28.0], "elements": "O Si Si O O O Si O O O O Si O Si Si O Si Si O O O Si Si O O O O O O O O O Si O O O Si Si O O O Si O O O O Si O Si O Si O O O O Si O O Si Si O O Si Si O O Si O Si O O O Hf O O Hf O O Hf O O O Hf Hf Hf O O Hf O O Hf O O Hf O O O Hf O O O O O O Hf Hf O O O O O O O O O O O Hf Hf O O O O O O Hf Hf O O Hf O O Hf Hf Hf O O O O Hf O Hf Hf Hf Mg O Mg Sr O O Sr Mg O Mg Mg O Mg O O O", "tags": "1101111001111010111110111011011110010100000000110000011001111100100100001221221122211221221112221111111221112112122212211121221222112222211112211111111111111111", "positions_angstrom": [[1.508, 2.496, 9.345], [1.647, 7.97, 9.234], [0.545, 3.571, 8.67], [0.757, 2.836, 11.88], [10.401, 4.565, 9.767], [8.802, 3.114, 13.543], [5.809, 3.021, 10.922], [4.433, 6.752, 5.083], [5.133, 9.379, 5.578], [8.79, 9.423, 10.572], [4.866, 5.545, 9.301], [9.977, 6.052, 10.349], [9.446, 10.383, 12.977], [8.955, 9.348, 6.719], [5.486, 9.014, 11.656], [5.259, 4.156, 5.138], [0.856, 5.015, 16.309], [8.457, 9.347, 12.178], [10.496, 4.313, 17.533], [5.24, 1.738, 10.037], [9.815, 5.669, 11.88], [8.358, 6.497, 7.973], [2.529, 9.824, 11.644], [6.814, 1.438, 14.323], [4.705, 3.803, 11.774], [4.256, 7.725, 7.52], [8.648, 6.468, 9.546], [2.418, 5.169, 16.912], [6.817, 6.023, 7.896], [6.992, 2.447, 11.896], [8.61, 7.926, 12.895], [6.827, 9.688, 12.412], [5.923, 0.455, 9.295], [9.848, 2.943, 7.695], [9.446, 10.3, 7.933], [4.046, 9.659, 12.202], [4.066, 5.213, 5.517], [1.011, 1.782, 10.724], [5.896, 3.523, 7.549], [5.955, 1.586, 5.623], [10.474, 4.151, 5.406], [6.244, 3.152, 6.003], [1.408, 8.662, 7.756], [2.59, 8.597, 5.515], [10.284, 9.016, 5.794], [8.441, 7.936, 7.293], [7.221, 2.771, 13.483], [10.122, 1.058, 10.215], [6.064, 0.06, 6.237], [7.864, 3.404, 5.816], [1.165, 8.214, 6.223], [2.559, 4.74, 5.069], [1.379, 4.453, 7.572], [7.523, 0.786, 9.309], [2.233, 0.864, 11.272], [1.242, 4.994, 6.02], [0.971, 6.608, 6.052], [2.527, 6.629, 9.103], [0.355, 10.266, 13.824], [8.994, 0.137, 9.482], [5.594, 9.559, 10.11], [6.734, 3.985, 9.916], [9.262, 3.897, 6.481], [3.867, 6.323, 8.31], [5.563, 7.493, 12.181], [5.434, 0.229, 7.737], [4.122, 8.143, 5.922], [2.326, 9.002, 10.267], [6.134, 4.733, 8.61], [9.126, 5.378, 7.123], [7.634, 10.082, 6.08], [3.843, 5.244, 7.116], [4.222, 2.69, 17.24], [5.546, 7.717, 21.114], [5.544, 10.44, 20.921], [8.862, 2.282, 18.19], [9.045, 7.716, 21.113], [7.297, 5.23, 22.876], [1.863, 0.669, 18.642], [7.062, 9.074, 18.832], [9.048, 10.44, 20.921], [0.295, 2.79, 22.926], [9.045, 3.938, 22.502], [5.391, 5.432, 18.765], [7.203, 0.529, 15.992], [3.794, 5.231, 22.876], [9.043, 2.466, 21.113], [7.108, 7.832, 17.107], [3.794, 8.039, 22.928], [7.295, 2.789, 22.931], [9.112, 9.572, 18.954], [0.461, 6.588, 16.107], [6.41, 4.088, 13.954], [9.047, 9.187, 22.504], [0.296, 8.039, 22.927], [0.296, 10.481, 22.878], [0.632, 9.329, 18.6], [2.173, 4.657, 18.921], [0.439, 6.091, 19.295], [5.306, 7.003, 17.454], [7.204, 6.391, 19.293], [9.112, 7.835, 17.94], [2.108, 10.328, 16.899], [0.294, 5.231, 22.876], [2.046, 3.937, 22.502], [9.042, 5.696, 18.525], [3.77, 1.716, 15.604], [8.746, 0.155, 17.371], [7.295, 10.48, 22.878], [5.113, 4.518, 16.764], [0.808, 1.201, 14.309], [9.047, 5.19, 20.918], [4.085, 3.825, 19.029], [2.046, 10.439, 20.921], [5.546, 5.191, 20.92], [5.546, 2.466, 21.115], [3.888, 0.896, 19.096], [5.546, 3.937, 22.503], [7.295, 6.602, 21.402], [0.745, 4.174, 14.953], [3.616, 6.243, 19.29], [6.03, 1.746, 17.381], [2.046, 2.465, 21.113], [2.918, 8.053, 15.968], [3.796, 2.79, 22.929], [3.795, 1.35, 21.404], [4.025, 6.336, 15.813], [7.296, 8.039, 22.93], [2.045, 5.19, 20.919], [2.046, 9.186, 22.503], [0.019, 1.403, 19.216], [7.433, 9.026, 15.465], [0.294, 6.601, 21.402], [5.546, 9.187, 22.504], [0.294, 1.351, 21.403], [2.045, 7.717, 21.111], [3.795, 10.481, 22.879], [5.508, 9.895, 16.865], [2.176, 2.609, 18.018], [1.062, 8.515, 16.728], [3.488, 5.417, 14.162], [7.294, 1.351, 21.404], [3.795, 6.602, 21.402], [5.8, 0.169, 18.76], [6.742, 4.946, 15.638], [7.952, 5.994, 16.713], [3.764, 10.198, 15.946], [0.188, 6.943, 13.682], [0.214, 9.167, 15.044], [7.477, 1.196, 19.354], [2.719, 3.009, 13.619], [9.604, 3.748, 11.944], [8.608, 2.285, 16.228], [6.855, 7.919, 13.831], [10.048, 2.59, 14.91], [0.4, 7.352, 10.064], [5.111, 5.428, 12.98], [5.826, 6.623, 14.873], [1.442, 9.425, 12.816], [7.998, 3.949, 18.618]]}, "structure_after_r2SCAN": {"cell_angstrom": [10.5, 10.5, 28.0], "elements": "O Si Si O O O Si O O O O Si O Si Si O Si Si O O O Si Si O O O O O O O O O Si O O O Si Si O O O Si O O O O Si O Si O Si O O O O Si O O Si Si O O Si Si O O Si O Si O O O Hf O O Hf O O Hf O O O Hf Hf Hf O O Hf O O Hf O O Hf O O O Hf O O O O O O Hf Hf O O O O O O O O O O O Hf Hf O O O O O O Hf Hf O O Hf O O Hf Hf Hf O O O O Hf O Hf Hf Hf Mg O Mg Sr O O Sr Mg O Mg Mg O Mg O O O", "tags": "1101111001111010111110111011011110010100000000110000011001111100100100001221221122211221221112221111111221112112122212211121221222112222211112211111111111111111", "positions_angstrom": [[1.541, 2.508, 9.312], [1.662, 7.961, 9.221], [0.545, 3.571, 8.67], [0.851, 2.84, 11.84], [10.386, 4.56, 9.764], [8.846, 3.011, 13.348], [5.782, 2.993, 10.858], [4.433, 6.752, 5.083], [5.133, 9.379, 5.578], [8.839, 9.447, 10.519], [4.869, 5.552, 9.3], [9.982, 6.068, 10.342], [9.499, 10.394, 12.921], [8.955, 9.348, 6.719], [5.543, 9.01, 11.599], [5.259, 4.156, 5.138], [0.905, 4.999, 16.141], [8.524, 9.344, 12.122], [10.54, 4.284, 17.348], [5.195, 1.741, 9.954], [9.871, 5.674, 11.87], [8.358, 6.497, 7.973], [2.591, 9.808, 11.598], [6.799, 1.443, 14.2], [4.68, 3.789, 11.694], [4.256, 7.725, 7.52], [8.65, 6.474, 9.545], [2.474, 5.143, 16.721], [6.817, 6.023, 7.896], [6.935, 2.34, 11.79], [8.722, 7.912, 12.792], [6.89, 9.655, 12.361], [5.936, 0.469, 9.272], [9.848, 2.943, 7.695], [9.446, 10.3, 7.933], [4.105, 9.653, 12.168], [4.066, 5.213, 5.517], [1.057, 1.778, 10.686], [5.896, 3.523, 7.549], [5.955, 1.586, 5.623], [10.474, 4.151, 5.406], [6.244, 3.152, 6.003], [1.408, 8.662, 7.756], [2.59, 8.597, 5.515], [10.284, 9.016, 5.794], [8.441, 7.936, 7.293], [7.255, 2.737, 13.335], [10.129, 1.118, 10.182], [6.064, 0.06, 6.237], [7.864, 3.404, 5.816], [1.165, 8.214, 6.223], [2.559, 4.74, 5.069], [1.379, 4.453, 7.572], [7.53, 0.825, 9.292], [2.269, 0.83, 11.192], [1.242, 4.994, 6.02], [0.971, 6.608, 6.052], [2.515, 6.603, 9.086], [0.409, 10.253, 13.76], [9.003, 0.179, 9.462], [5.637, 9.569, 10.069], [6.738, 3.98, 9.902], [9.262, 3.897, 6.481], [3.867, 6.323, 8.31], [5.616, 7.475, 12.054], [5.434, 0.229, 7.737], [4.122, 8.143, 5.922], [2.402, 8.962, 10.238], [6.134, 4.733, 8.61], [9.126, 5.378, 7.123], [7.634, 10.082, 6.08], [3.843, 5.244, 7.116], [4.284, 2.664, 17.073], [5.611, 7.737, 20.922], [5.61, 10.46, 20.728], [8.909, 2.306, 17.995], [9.11, 7.737, 20.92], [7.362, 5.251, 22.683], [1.917, 0.684, 18.471], [7.123, 9.074, 18.676], [9.113, 10.46, 20.729], [0.36, 2.81, 22.733], [9.111, 3.958, 22.31], [5.477, 5.415, 18.575], [7.254, 0.514, 15.828], [3.86, 5.251, 22.684], [9.109, 2.486, 20.92], [7.157, 7.836, 16.959], [3.86, 8.059, 22.735], [7.36, 2.809, 22.739], [9.15, 9.601, 18.784], [0.511, 6.572, 15.976], [6.506, 4.108, 13.763], [9.112, 9.207, 22.312], [0.361, 8.059, 22.735], [0.362, 10.502, 22.686], [0.668, 9.357, 18.469], [2.262, 4.674, 18.743], [0.518, 6.113, 19.082], [5.366, 6.968, 17.269], [7.272, 6.412, 19.091], [9.176, 7.855, 17.761], [2.181, 10.28, 16.769], [0.36, 5.252, 22.684], [2.111, 3.957, 22.31], [9.108, 5.712, 18.317], [3.83, 1.692, 15.445], [8.79, 0.173, 17.19], [7.36, 10.5, 22.686], [5.163, 4.488, 16.567], [0.893, 1.182, 14.221], [9.112, 5.211, 20.726], [4.157, 3.824, 18.85], [2.112, 10.46, 20.729], [5.611, 5.211, 20.727], [5.611, 2.486, 20.923], [3.954, 0.914, 18.906], [5.611, 3.958, 22.31], [7.36, 6.622, 21.21], [0.783, 4.197, 14.762], [3.687, 6.242, 19.091], [6.104, 1.728, 17.204], [2.111, 2.485, 20.921], [2.948, 8.019, 15.799], [3.861, 2.81, 22.736], [3.86, 1.371, 21.212], [4.065, 6.316, 15.638], [7.361, 8.059, 22.737], [2.11, 5.211, 20.727], [2.111, 9.207, 22.311], [0.066, 1.433, 19.022], [7.48, 9.012, 15.313], [0.36, 6.621, 21.209], [5.612, 9.207, 22.312], [0.359, 1.371, 21.21], [2.11, 7.737, 20.919], [3.861, 10.501, 22.687], [5.548, 9.868, 16.707], [2.242, 2.605, 17.827], [1.104, 8.487, 16.633], [3.501, 5.452, 13.974], [7.36, 1.371, 21.212], [3.86, 6.622, 21.209], [5.855, 0.166, 18.58], [6.802, 4.937, 15.47], [8.013, 6.007, 16.522], [3.81, 10.17, 15.775], [0.409, 6.963, 13.548], [0.254, 9.15, 14.96], [7.542, 1.196, 19.171], [2.811, 3.022, 13.493], [9.705, 3.763, 11.849], [8.657, 2.3, 16.037], [6.955, 7.871, 13.712], [10.11, 2.592, 14.737], [0.412, 7.363, 10.056], [5.155, 5.456, 12.826], [5.864, 6.599, 14.702], [1.494, 9.403, 12.754], [8.029, 3.969, 18.421]]}, "run_times": ["melt and quench of 2 cells with the learned potential PET-MAD, 64 runs (160 atoms): 2,382 to 5,599 s each on 4 vCPUs (AMD EPYC, Intel Xeon).", "r²SCAN relaxation, 128 runs (160 atoms): 110 to 929 s each on 16 vCPUs (AMD EPYC, Intel Xeon).", "HSE06 single point, 4 runs (160 atoms): 426 to 671 s each on 16 vCPUs (AMD EPYC)."]}